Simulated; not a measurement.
{"step": "CH3C(CH)CH2* + O* → CH3C(CH)CH* + OH*", "face": "Mo(110)", "about": "Part of a network of reactions for the thermal atomic layer deposition of Mo on itself. The slab was cut from the crystal at rev-vdW-DF2's lattice (a = 3.149 Å), and is 6.7 Å thick, with its lowest 50% of atoms held. In rev-vdW-DF2's tests of this slab with Cl, CO and an adatom, a finer k-mesh than the energies' moved an energy of adsorption by up to 0.03 eV (1.5%), a wider cell (where the site was the same) by 0.02 eV (0.8%), and more held layers by 0.02 eV (0.9%), where the percentages are of those energies' mean size. ", "method": "Plane-wave PAW DFT in our DFT code. rev-vdW-DF2 made the structures and vibrations, from starts that learned potentials proposed, and r²SCAN+rVV10, optB88-vdW and RPBE are single points on those structures. optB88-vdW is close kin to rev-vdW-DF2, so their agreement shows little, and RPBE has no dispersion, so it binds large fragments too weakly. A star marks what is adsorbed. Each fragment is alone in its cell on a clean face, where a film that grows is crowded and rough. Energies are electronic, with no zero-point energy unless they say so. The slab is Mo64, with its lowest 32 atoms held, in a cell of 1.12 nm² by 25 Å, with a dipole correction. Its k-mesh is 2×2 shifted for structures and 3×3 for energies, which are extrapolated from a Gaussian smearing of 0.2 eV. Each energy had a search for lower electronic states. rev-vdW-DF2's also tested for a magnet, and the other methods have spin only where it found one. Wavenumbers are with the slab held still, so by the reduced mass the stretch of a bond to one of its atoms is too low, by up to about half where that atom is much the lighter. Reactants and products are each at their lowest found, and apart, from runs that aren't among those timed here. Atoms count as bonded within 1.22 times the sum of their covalent radii plus 0.1 Å, and hollows of different stacking aren't told apart.", "search": "The learned potential PET-MAD began 18 scans and 40 guesses with the bonds half made, and refined the lowest, which it also tried at 24 other places. Another learned potential climbed from 32 copies of the lowest tops. DFT tried 3 of the lowest paths, and a lower one may exist. Moves between sites and conformers are taken to be faster than the step. One calculator jumped between all these structures, which is the likely cause of any warning on its trajectory's energy.", "known_errors": ["Against 15 barriers of small molecules on Ru, Rh, Ir and NiAl, derived from measurements (three are those of functionals that match molecular beams, one of them RPBE), the mean absolute error was 0.41 eV (46% of the mean size) in rev-vdW-DF2, 0.50 (55%) in r²SCAN+rVV10, 0.35 (39%) in optB88-vdW and 0.16 (18%) in RPBE. On average rev-vdW-DF2 put the 7 from the gas 0.56 eV (77%) too low, the 5 splittings on the surface 0.29 eV (31%) too low and the 3 recombinations 0.28 eV (22%) too high. In rev-vdW-DF2, 29 differences between them of over 0.2 eV (0.87 on average) were 58% off, and 86% had the right sign. So rev-vdW-DF2 missed our pass mark (0.2 eV and 25%, with differences under 50% off and 85% right in sign). RPBE met it. Trends between faces are barely tested. No measured case had a halogen, a precursor or a large ligand, or was on Mo or a silicide.", "A random 162 steps were searched again on PET-MAD alone, about three times as hard and from another seed. In rev-vdW-DF2 its top was over 0.1 eV lower (about 14% of a typical barrier) in 24, and that much higher in 11. Only 10 of the lower ones were converged saddles that lead to the products, and those were at most 0.5 eV lower.", "As a test of the program alone, VASP made r²SCAN+rVV10 single points on the same structures for 1099 steps of smaller fragments without spin. Its barriers differed from our DFT code's by a mean 0.004 eV (0.6% of their mean size), and by at most 0.03."], "outcome": "The top is a saddle that was converged on DFT's forces, with a negative curvature along its mode. DFT relaxations from its two sides gave the structures before and after it. Those could stop at 0.05 eV/Å, so either may be a shelf and no true minimum.", "top_above_the_reactants_eV": {"rev-vdW-DF2": 1.28, "r²SCAN+rVV10": 1.34, "optB88-vdW": 1.33, "RPBE": 1.33, "range": "0.06 eV, 5% of their mean size (0.06 eV without RPBE)"}, "reaction_energy_eV": {"rev-vdW-DF2": 0.67, "r²SCAN+rVV10": 0.66, "optB88-vdW": 0.69, "RPBE": 0.7, "range": "0.04 eV, 6% of their mean size (0.03 eV without RPBE)", "signs": "agree"}, "rates": {"about": "By transition-state theory, at kT/h over the highest in free energy of the top and the two sides, with no tunnelling, diffusion or count of equivalent paths. Where two fragments meet, a constant is per site, and is to be multiplied by both coverages. The adsorbate's atoms vibrate harmonically on a rigid slab, with imaginary modes and those under 50 cm⁻¹ raised to that, which understates the entropy of what is loosely bound.", "°C": [200, 300, 400], "forward": {"rev-vdW-DF2_zero_point_change_to_the_top_eV": -0.1, "rev-vdW-DF2_prefactor_over_the_top_at_300_°C_per_s": "8.1e+12", "log10_rate_constant_per_s": {"rev-vdW-DF2": [0.3, 2.6, 4.1], "r²SCAN+rVV10": [-0.3, 2.1, 3.7], "optB88-vdW": [-0.2, 2.1, 3.7], "RPBE": [-0.2, 2.1, 3.8], "range": [0.6, 0.5, 0.4], "range_without_RPBE": [0.6, 0.5, 0.4]}}, "backward": {"rev-vdW-DF2_zero_point_change_to_the_top_eV": -0.09, "rev-vdW-DF2_prefactor_over_the_top_at_300_°C_per_s": "2.8e+12", "log10_rate_constant_per_s": {"rev-vdW-DF2": [6.9, 7.9, 8.5], "r²SCAN+rVV10": [6.2, 7.2, 8.0], "optB88-vdW": [6.5, 7.5, 8.3], "RPBE": [6.6, 7.7, 8.4], "range": [0.7, 0.7, 0.5], "range_without_RPBE": [0.7, 0.7, 0.5]}}}, "in_rev-vdW-DF2": {"apart": {"CH3C(CH)CH2*": "C to 3 Mo; H to 1 Mo (×2); C to 1 Mo; C to 2 Mo", "O*": "O to 3 Mo", "CH3C(CH)CH*": "C to 3 Mo (×2); C to 1 Mo", "OH*": "O to 3 Mo"}, "along_the_path": {"before": {"eV_against_the_top_on_the_structures_mesh": -0.97, "parting_C4–H5_Å": 1.12, "forming_H5–O11_Å": 2.31, "bonded": "C to 3 Mo; H to 1 Mo (×2); C to 1 Mo; C to 2 Mo; O to 3 Mo"}, "top": {"eV_against_the_top_on_the_structures_mesh": 0.0, "parting_C4–H5_Å": 1.51, "forming_H5–O11_Å": 1.2, "bonded": "C to 3 Mo; H to 1 Mo (×2); C to 1 Mo; C to 2 Mo; O to 3 Mo"}, "after": {"eV_against_the_top_on_the_structures_mesh": -0.55, "parting_C4–H5_Å": 2.99, "forming_H5–O11_Å": 0.97, "bonded": "C to 3 Mo (×2); C to 1 Mo; O to 3 Mo"}}, "at_the_top": {"bonds_to_the_slab_Å": {"C1–Mo(s)": [2.19, 2.21, 2.27], "H2–Mo(s)": [2.09], "C3–Mo(s)": [2.32], "C4–Mo(s)": [2.22, 2.35], "H5–Mo(s)": [2.04], "O11–Mo(s)": [2.08, 2.09, 2.28]}, "own_bonds_Å": {"C1–C3": 1.43, "C3–C4": 1.44, "C3–C7": 1.51, "H5–O11": 1.2}, "bader_charge_e": -1.9, "bader_charges_e": {"C1": -0.65, "C3": -0.09, "C4": -0.57, "C7": 0.03, "O11": -1.11}, "work_function_eV": {"clean": 4.84, "with_it": 4.33}, "d_band_centre_of_the_bonded_atoms_when_clean_eV": -0.21, "largest_move_of_a_slab_atom_Å": 0.18, "wavenumbers_cm-1": "1318i 110 147 173 233 270 323 340 386 396 495 522 540 633 711 825 862 984 998 1062 1104 1130 1283 1314 1350 1407 1426 1430 2546 2930 2983 2993 3021", "structure_Å": "C1 0.00 0.00 1.54; H2 -0.88 0.55 2.02; C3 1.19 0.19 2.33; C4 2.37 -0.49 1.90; H5 1.73 -1.86 1.92; H6 3.25 -0.31 2.53; C7 1.17 1.04 3.57; H8 2.15 1.52 3.73; H9 0.40 1.82 3.51; H10 0.96 0.41 4.45; O11 1.02 -2.68 1.40; Mo(s) -0.29 -1.67 0.12; Mo(s) -1.25 0.92 -0.01; Mo(s) 1.57 0.84 0.14; Mo(s) 2.65 -1.75 0.10; Mo(s) 0.73 -4.27 0.08"}}, "run_times": ["a search for a fragment's poses with the learned potential PET-MAD (74 atoms): 117 s on 16 vCPUs (AMD EPYC).", "a search for a step's saddles with the learned potential PET-MAD (75 atoms): 1,037 s on 16 vCPUs (AMD EPYC).", "rev-vdW-DF2 search for a saddle and its ends in our DFT code, with the learned potential PET-MAD choosing the steps (75 atoms): 607 s on 16 vCPUs (AMD EPYC).", "rev-vdW-DF2 relaxation of a slab in our DFT code (64 atoms): 29 s on 16 vCPUs (AMD EPYC).", "rev-vdW-DF2 single point on a slab in our DFT code, with a search for lower electronic states, 3 runs (64 to 75 atoms): 20 to 281 s each on 16 vCPUs (AMD EPYC).", "r²SCAN+rVV10 single point on a slab in our DFT code, with a search for lower electronic states, 2 runs (64 to 75 atoms): 139 to 166 s each on 16 vCPUs (AMD EPYC).", "optB88-vdW single point on a slab in our DFT code, with a search for lower electronic states, 2 runs (64 to 75 atoms): 41 to 55 s each on 16 vCPUs (AMD EPYC).", "RPBE single point on a slab in our DFT code, with a search for lower electronic states, 2 runs (64 to 75 atoms): 38 to 45 s each on 16 vCPUs (AMD EPYC).", "searches for saddles and their ends with a learned potential, and not DFT (75 atoms): 13 s on one shared H100.", "rev-vdW-DF2 force constants of an adsorbate by finite differences in our DFT code, 2 runs (75 atoms): 425 to 719 s each on 16 vCPUs (AMD EPYC)."]}